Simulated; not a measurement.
{"formula": "YFe4B", "space_group": "P6/mmm", "property": "relaxed structure and formation energy", "method": {"name": "r²SCAN", "program": "dft", "known_error": "On magnetic metals in our tests, it missed measured formation enthalpies by 0.08 eV per atom and volumes by 2% on average. Its competing phases and elements may have used any of our builds. Put on one zero, their energies agreed within 0.13 meV per atom in nine of ten, but about one magnetic run in fifty ended in another state."}, "notes": ["A learned potential took the relaxation's first steps, and DFT finished it. No distortion of lower symmetry was looked for, except any that an order of spins or orbitals brings, so the crystal may be unstable against one.", "The hull is built from a list of measured and predicted phases of these elements, in the same method. Most of those were relaxed by a learned potential and then loosely by DFT, which in a few left the potential's cell as it was.", "In our tests the cohesive energies of 22 transition metals missed by 0.4 eV per atom on average, and a compound carries its elements' errors in proportion.", "The states at the Fermi level are averaged over about 0.1 eV.", "A label such as Y1 counts that element's sites, in the structure's order.", "The formation energy is relative to hcp Y (ferromagnetic in r²SCAN, unlike the real metal; the moments lower that metal by about 40 meV per Y atom), ferromagnetic bcc Fe and α-rhombohedral B.", "Our list of phases has no other structure of this formula, so none was compared.", "r²SCAN puts the magnetic metals Cr, Fe and Co too low in energy beside many of their compounds, so one that has been made can seem unstable, most of all where that element is among its competing phases. In our tests, the formation energies of CoSb, Co₂P, Zr₂Co, HfCo₂, FeGe, FeSi and Cr₃Si lay about 0.1 to 0.2 eV per atom above measured ones, but those of Pt's alloys with Cr or Fe (CrPt₃, FePt, FePt₃ and Fe₃Pt) lay about as far below.", "r²SCAN can give a metal moments that are too large, or that the real one lacks, and can choose the wrong order."], "values": {"formation_energy_eV_per_atom": -0.162, "energy_above_hull_meV_per_atom": 22, "cohesive_energy_eV_per_atom": 4.99, "band_gap_eV": 0.0, "states_at_fermi_level_per_eV_per_atom": 0.39, "unenhanced_sommerfeld_coefficient_mJ_per_K2_per_mol_of_atoms": 0.92, "density_g_per_cm3": 6.81, "volume_Å3_per_atom": 13.12, "magnetic_order": "ferromagnetic", "kind_of_order_is_decided_in_this_method": true, "net_moment_μB_per_formula_unit": 8.39, "dimensions_of_bonding": 3, "is_polar": false, "nearest_neighbours_Å": {"Fe–B": 2.11, "Fe–Fe": 2.49, "Y–B": 2.93, "Y–Fe": 2.93}, "neighbours": {"Y1": "18 Fe (6 at 2.93 and 12 at 3.24 Å) and 2 Y at 3.53 Å", "Y2": "6 B at 2.93 Å, 12 Fe at 2.96 Å and 2 Y at 3.53 Å", "Fe1": "9 Fe (6 at 2.49 and 3 at 2.93 Å) and 3 Y at 2.93 Å", "Fe2": "2 B at 2.11 Å (88° apart), 6 Fe (2 at 2.49 and 4 at 2.54 Å) and 4 Y (2 at 2.96 and 2 at 3.24 Å) [1 more Fe at 3.03 Å]", "B": "6 Fe at 2.11 Å and 3 Y at 2.93 Å [BFe₆Y₃ tricapped trigonal prism]"}, "lowest_mixture_of_other_formulas": [{"formula": "Y2Fe14B", "space_group": "P4_2/mnm", "share_of_atoms": 0.809, "formation_energy_eV_per_atom": -0.089, "structure_is_from": "the Materials Project"}, {"formula": "YB2", "space_group": "P6/mmm", "share_of_atoms": 0.179, "formation_energy_eV_per_atom": -0.629, "structure_is_from": "the Materials Project"}, {"formula": "Y", "share_of_atoms": 0.012}], "energy_above_that_mixture_meV_per_atom": 22}, "structure": {"cell": {"a": 5.077, "c": 7.054}, "sites": [["Y", "1a", 0, 0, 0], ["Y", "1b", 0, 0, 0.5], ["Fe", "2c", "1/3", "2/3", 0], ["Fe", "6i", 0.5, 0, 0.2852], ["B", "2d", "1/3", "2/3", 0.5]], "relaxed_in": "r²SCAN", "before_relaxation": {"source": "a calculated one from the Open Quantum Materials Database", "space_group": "P6/mmm", "cell": {"a": 5.068, "c": 7.029}, "sites": [["Y", "1a", 0, 0, 0], ["Y", "1b", 0, 0, 0.5], ["Fe", "2c", "1/3", "2/3", 0], ["Fe", "6i", 0.5, 0, 0.2861], ["B", "2d", "1/3", "2/3", 0.5]]}}, "notes_on_the_results": {"notes": ["The relaxed crystal is itself among the listed phases, one built by analogy with a form of ErFe₄B."]}, "run_times": {"relaxation_and_ground_state": ["The learned potential PET-OMat, first guess at the structure, which DFT may not use (12 atoms): 8 s on 4 vCPUs (AMD EPYC).", "r²SCAN single point, 5 runs (12 atoms): from 10 s (384 k-points, light settings) to 20 s (8×8×8 k-mesh, spin-polarised, light settings) on 4 vCPUs (AMD EPYC), summing to 76 s.", "r²SCAN single point, 14 runs (spin-polarised): from 11 s (12 atoms, 384 k-points, light settings) to 39 s (48 atoms, 128 k-points, light settings) on 16 vCPUs (AMD EPYC), summing to 5.1 min.", "r²SCAN relaxation, 3 runs (spin-polarised): from 16 s (12 atoms, 384 k-points, 6 steps) to 27 s (24 atoms, 120 k-points, 7 steps) on 16 vCPUs (AMD EPYC), summing to 69 s.", "r²SCAN single point, 3 runs (12 atoms, 384 k-points, spin-polarised, light settings): 45 s to 1.8 min each on 4 vCPUs (AMD EPYC), summing to 3.3 min.", "r²SCAN single point, 2 runs (spin-polarised, light settings): 14 s (24 atoms, 192 k-points) and 51 s (12 atoms, 384 k-points) on 16 vCPUs (AMD EPYC).", "r²SCAN single point, with its SCF unconverged (12 atoms, 384 k-points, spin-polarised, light settings): 4.2 min on 4 vCPUs (AMD EPYC).", "r²SCAN single point with band energies (12 atoms, 800 k-points, bands at 146 k-points, spin-polarised): 18 s on 16 vCPUs (AMD EPYC).", "Together these used 2.6 vCPU-hours."]}}